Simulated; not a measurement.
{"formula": "La2PtCu", "space_group": "Pmc2_1", "property": "relaxed structure and formation energy", "method": {"name": "r²SCAN", "program": "our DFT code", "known_error": "On alloys and other crystals with few anions or none in our tests, it missed measured formation enthalpies by 0.05 eV per atom and volumes by 1.5% on average. Its competing phases and elements may have used any of our builds. Put on one zero, their energies agreed within 0.13 meV per atom in nine of ten, but about one magnetic run in fifty ended in another state."}, "notes": ["A learned potential took the relaxation's first steps, and DFT finished it. No distortion of lower symmetry was looked for, except any that an order of spins or orbitals brings, so the crystal may be unstable against one.", "The values with spin–orbit coupling rest on a further run, with no atom moved. All the others leave it out. In our tests on six compounds, our DFT code and VASP differed by 0.01 eV per atom on average in the coupling's effect on the formation energy.", "The hull is built from a list of measured and predicted phases of these elements, in the same method. Most of those were relaxed by a learned potential and then loosely by DFT, which in a few left the potential's cell as it was.", "In our tests the cohesive energies of 22 transition metals missed by 0.4 eV per atom on average, and a compound carries its elements' errors in proportion.", "The states at the Fermi level are averaged over about 0.1 eV.", "A label such as La1 counts that element's sites, in the structure's order.", "The formation energy is relative to double hcp La, fcc Pt and fcc Cu."], "values": {"formation_energy_eV_per_atom": -0.724, "energy_above_hull_meV_per_atom": 13, "cohesive_energy_eV_per_atom": 5.08, "band_gap_eV": 0.0, "states_at_fermi_level_per_eV_per_atom": 0.87, "unenhanced_sommerfeld_coefficient_mJ_per_K2_per_mol_of_atoms": 2.06, "density_g_per_cm3": 8.86, "volume_Å3_per_atom": 25.13, "magnetic_order": "none", "formation_energy_with_spin_orbit_eV_per_atom": -0.713, "band_gap_with_spin_orbit_eV": 0.0, "states_at_fermi_level_with_spin_orbit_per_eV_per_atom": 0.84, "dimensions_of_bonding": 3, "is_polar": true, "nearest_neighbours_Å": {"Pt–Cu": 2.8, "La–Pt": 3.06, "La–Cu": 3.07}, "neighbours": {"La1": "3 Pt (1 at 3.06, 1 at 3.09 and 1 at 3.10 Å), 4 Cu (2 at 3.12 and 2 at 3.17 Å) and 8 La at 3.78 to 4.04 Å", "La2": "3 Cu (1 at 3.07, 1 at 3.08 and 1 at 3.13 Å), 4 Pt (2 at 3.11 and 2 at 3.16 Å) and 8 La at 3.78 to 4.00 Å", "Pt": "2 Cu at 2.80 Å and 7 La at 3.06 to 3.16 Å", "Cu": "2 Pt at 2.80 Å and 7 La at 3.07 to 3.17 Å"}, "lowest_mixture_of_other_formulas": [{"formula": "La4Pt3", "space_group": "R-3c", "share_of_atoms": 0.486, "formation_energy_eV_per_atom": -1.126, "structure_is_from": "Alexandria"}, {"formula": "LaCu2", "space_group": "P6/mmm", "share_of_atoms": 0.375, "formation_energy_eV_per_atom": -0.195, "structure_is_from": "the Materials Project"}, {"formula": "La7Pt3", "space_group": "P6_3mc", "share_of_atoms": 0.139, "formation_energy_eV_per_atom": -0.844, "structure_is_from": "the Materials Project"}], "energy_above_that_mixture_meV_per_atom": 13}, "structure": {"cell": {"a": 4.594, "b": 5.777, "c": 7.576}, "sites": [["La", "2a", 0, 0.1222, 0], ["La", "2b", 0.5, 0.3875, 0.3701], ["Pt", "2a", 0, 0.3783, 0.6459], ["Cu", "2b", 0.5, 0.1188, 0.7216]], "relaxed_in": "r²SCAN", "before_relaxation": {"source": "a calculated one from the Open Quantum Materials Database", "space_group": "Pmc2_1", "cell": {"a": 4.584, "b": 5.806, "c": 7.542}, "sites": [["La", "2a", 0, 0.1183, 0], ["La", "2b", 0.5, 0.3891, 0.3674], ["Pt", "2a", 0, 0.3809, 0.6459], ["Cu", "2b", 0.5, 0.1162, 0.7207]]}}, "notes_on_the_results": {"notes": ["Another structure of this formula, one from Alexandria in space group P2_1/m, lies 2 meV per atom below the crystal, which counts as a tie, and has nearly the same volume.", "The relaxed crystal is itself among the listed phases, one built by analogy with a form of Tb₂PtCu.", "No lower state came from starting with parallel or opposed spins."]}, "run_times": {"relaxation_and_ground_state": ["The learned potential PET-MAD, first guess at the structure, which DFT may not use (8 atoms): 12 s on 4 vCPUs (AMD EPYC).", "Our DFT code, r²SCAN single point, 17 runs (8 atoms): from 17 s (192 k-points, light settings) to 60 s (160 k-points, spin-polarised, light settings) on 4 vCPUs (AMD EPYC), summing to 12 min.", "Our DFT code, r²SCAN single point, 2 runs (16 atoms, 96 k-points, spin-polarised, light settings): 27 to 36 s each on 16 vCPUs (AMD EPYC).", "Our DFT code, r²SCAN relaxation (8 atoms, 200 k-points, 6 steps): 18 s on 16 vCPUs (AMD EPYC).", "Our DFT code, r²SCAN single point with band energies (8 atoms, 224 k-points, bands at 180 k-points): 15 s on 16 vCPUs (AMD EPYC).", "Our DFT code, r²SCAN single point with density of states (8 atoms, 108 k-points, 864-point k-mesh for the density of states): 14 s on 16 vCPUs (AMD EPYC).", "Our DFT code, r²SCAN+SOC single point with density of states (8 atoms, 108 k-points, 864-point k-mesh for the density of states): 42 s on 16 vCPUs (AMD EPYC).", "Together these used 88 vCPU-minutes."]}}